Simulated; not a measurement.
{"formula": "Sc8Sn", "space_group": "I4/mmm", "property": "magnetic ground state among collinear orders", "method": {"name": "r²SCAN", "program": "dft", "known_error": "On metals with no moment on V to Ni or in an f shell in our tests, it told rightly whether a magnet has a net moment or is an antiferromagnet in 4 of 7, gave moments to 7 of 18 that have no magnetic order, and made weak magnets' moments several times too large. Its competing phases and elements may have used any of our builds. Put on one zero, their energies agreed within 0.13 meV per atom in nine of ten, but about one magnetic run in fifty ended in another state."}, "notes": ["The moments are spins alone, and a site's is that within a sphere whose radius is about 0.4 of its atom's shortest bond.", "A label such as Sc1 counts that element's sites, in the structure's order.", "The values with spin–orbit coupling rest on a further run, with no atom moved and the spins started along c. All the others leave it out.", "r²SCAN can give a metal moments that are too large, or that the real one lacks, and can choose the wrong order."], "caution": "Some of these results are doubtful; see the notes after them.", "structure": {"cell": {"a": 9.857, "c": 4.488}, "sites": [["Sc", "8h", 0.3401, 0.3401, 0], ["Sc", "8i", 0.329, 0, 0], ["Sn", "2a", 0, 0, 0]], "relaxed_in": "r²SCAN", "starting_structure": "a calculated one from the Alexandria database"}, "values": {"magnetic_order": "antiferromagnetic", "kind_of_order_is_decided_in_this_method": false, "net_moment_μB_per_formula_unit": 0.0, "site_moments_μB": {"Sc1": [0.43, -0.43], "Sc2": [0.3, -0.3], "Sn": [0.07, -0.07]}, "with_spin_orbit": {"sizes_of_spin_moments_μB": {"Sc": {"from": 0.3, "to": 0.43}}}, "without_it_on_the_same_k_points": {"sizes_of_spin_moments_μB": {"Sc": {"from": 0.3, "to": 0.43}}}, "list_of_orders": [{"order": "the ground state's order (spins opposed in none of the Sc1–Sc1 pairs at 3.17 Å, none of the Sc1–Sc2 pairs at 3.21 Å, all of the Sc2–Sc2 pairs at 3.26 Å and all of the Sc1–Sc1 pairs at 3.36 Å)", "energy_meV_per_magnetic_atom": -1.4}, {"order": "spins opposed in none of the Sc1–Sc1 pairs at 3.17 Å, none of the Sc1–Sc2 pairs at 3.21 Å, half of the Sc2–Sc2 pairs at 3.26 Å and half of the Sc1–Sc1 pairs at 3.36 Å", "energy_meV_per_magnetic_atom": -0.3}, {"order": "parallel spins", "energy_meV_per_magnetic_atom": 0}, {"order": "spins opposed in all of the Sc1–Sc1 pairs at 3.17 Å and none of the Sc1–Sc2 pairs at 3.21 Å (0.2 to 0.5 μB on only half of the Sc)", "energy_meV_per_magnetic_atom": 22}]}, "ground_state": {"method": "r²SCAN", "program": "dft", "energy_above_hull_meV_per_atom": 66}, "notes_on_the_results": {"notes": ["By their coarse meshes of k-points, the list's energies can be several meV off.", "The magnetic order is undecided, since the lowest states are too close to rank with confidence. One of them has a net moment of 4.9 μB per formula unit, and the values are for another. Spins are parallel out to 3.21 Å, and opposed in all of the Sc2–Sc2 pairs at 3.27 Å and in all of the Sc1–Sc2 pairs at 3.35 Å.", "This is the lowest state found from 33 collinear starts. The list's distances and energies, per Sc, are from rougher runs with fewer k-points, on the structure relaxed from parallel spins. With the two compared states relaxed and with the full k-points, this state lies 1.3 meV per Sc below parallel spins. The list leaves out further states, from +2.9 up."]}}